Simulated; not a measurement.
{"formula": "BiSb", "space_group": "Imm2", "property": "Mössbauer parameters", "of": {"nucleus": "121Sb"}, "method": {"name": "r²SCAN+rVV10", "program": "dft", "known_error": "In our tests its isomer shifts missed 16 measured ones by 0.5 mm/s on average, and its quadrupole couplings missed 83 measured ones of various elements, three of them Sb's, by 10% in the median."}, "notes": ["The parameters are for atoms at rest. Velocities are for the γ ray of 37.13 keV. The coupling is eQVzz, for the ground level's tabulated quadrupole moment Q of −543 mb (Stone, IAEA, INDC(NDS)-0833, 2021).", "The isomer shift is against InSb, from the density at the nucleus by a straight line that is fitted to the measured shifts of 16 sites. In our tests that line put InSb itself at +0.47 mm/s, and not at zero. How well it ranks similar crystals hasn't been tested.", "Spin–orbit coupling is left out, which can move the gradients at and beside Bi and Sb. In our tests it moved some heavy elements' by next to nothing, and Bi's in Bi₂Se₃ by over half."], "caution": "The crystal's structure or ground state is in some doubt; see the notes after the results.", "structure": {"cell": {"a": 4.401, "b": 6.33, "c": 4.743}, "sites": [["Bi", "2a", 0, 0, 0], ["Sb", "2b", 0, 0.5, 0.0802]], "relaxed_in": "r²SCAN+rVV10", "starting_structure": "a calculated one from the Open Quantum Materials Database"}, "values": {"sites": {"Sb": {"isomer_shift_mm_per_s": -1.97, "quadrupole_coupling_mm_per_s": -2.1, "Vzz_1e21_V_per_m2": 4.79, "asymmetry": 0.31, "Vzz_axis": "along a"}}}, "ground_state": {"method": "r²SCAN+rVV10", "program": "dft", "energy_above_hull_meV_per_atom": 9, "magnetic_order": "none"}, "notes_on_the_results": {"notes": ["By Löwdin's projections, Sb's valence shell holds 1.77 s and 3.34 p electrons, of which the p orbital along the axis of Vzz holds 1.06 electrons, and the two across it 1.14 each on average. These counts move charge from anions to cations, so they compare only between sites with like neighbours, and to about 0.03 electron. In our tests an imbalance of under 0.2 electron followed the gradient poorly. In a few test crystals an s electron was worth about −19 mm/s of shift, and a p electron +1.", "The remaining notes are on the crystal's structure and ground state.", "The crystal lies 9 meV per atom above another structure of this formula, one from the Materials Project in space group R3m.", "The ground state's bands, in r²SCAN+rVV10, touch or overlap only slightly, and that functional can close a real gap."]}, "run_times": {"this_property": ["r²SCAN+rVV10 single point with electric field gradients, 2 runs (2 atoms): 13 s (25×25×25 k-mesh) and 13 s (19×19×19 k-mesh) on 16 vCPUs.", "r²SCAN+rVV10 single point (2 atoms, 15×15×15 k-mesh): 34 s on 4 vCPUs (Intel Xeon).", "Together these used 9.2 vCPU-minutes."]}}